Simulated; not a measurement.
{"material": "amorphous Zn₄₇Sn₃₇Ga₁₆ oxide", "nominal_atomic_percent": {"Ga": 6.53, "O": 59.18, "Sn": 15.1, "Zn": 19.18}, "how_its_cells_were_made": "The learned potential PET-MAD-S 1.6 cooled 6 melts of about 99 atoms (starting temperature 3200 to 3700 K) at 70 to 81 K/ps, with its pressure corrected to DFT's, to 45% of their starting temperature, and then to 300 K in a few ps. VASP, in r²SCAN+rVV10 without spin, then relaxed each glass's atoms and volume at 0 K. Springs kept the hot anions from pairing. So fast a quench leaves more disorder than a real glass has, and the composition may really crystallise or unmix.", "cell": "Number 2 of 6. One cell's values scatter about the glass's.", "atoms_in_the_cell": {"Ga": 6, "O": 58, "Sn": 15, "Zn": 19}, "structure": {"method": "A learned potential's quench, last relaxed in r²SCAN+rVV10 by our DFT code.", "cubic_cell_side_angstrom": 10.63, "positions_angstrom": {"Ga": [[1.83, 8.04, 1.54], [4.58, 3.68, 8.9], [3.7, 5.74, 1.02], [5.12, 4.8, 3.88], [6.73, 7.33, 5.87], [4.26, 10.04, 1.94]], "O": [[1.1, 9.38, 2.64], [5.48, 10.48, 7.04], [5.34, 6.25, 5.1], [3.16, 9.17, 0.75], [8.2, 6.32, 5.34], [0.41, 5.31, 5.26], [3.11, 6.9, 2.51], [9.89, 6.01, 0.33], [8.41, 2.89, 8.91], [7.9, 8.68, 6.8], [2.98, 1.23, 7.09], [6.75, 3.96, 3.53], [5.86, 9.03, 1.92], [9.25, 3.6, 6.01], [1.0, 9.82, 5.94], [2.33, 4.37, 0.75], [2.77, 1.64, 10.01], [8.85, 0.68, 6.16], [10.35, 3.5, 0.27], [5.3, 5.65, 2.12], [7.33, 2.42, 1.16], [5.8, 7.54, 7.55], [7.69, 0.06, 9.51], [4.3, 3.37, 2.71], [5.53, 4.91, 7.95], [2.32, 6.79, 10.58], [6.84, 0.51, 3.8], [1.5, 4.16, 3.23], [7.89, 7.09, 2.45], [10.14, 10.16, 8.23], [10.42, 0.93, 0.49], [0.22, 8.54, 0.17], [1.35, 2.45, 5.31], [9.14, 9.35, 4.28], [0.5, 6.8, 2.4], [10.0, 1.78, 3.28], [2.6, 7.59, 5.11], [8.29, 5.79, 8.12], [8.61, 9.47, 1.23], [4.95, 6.81, 10.36], [6.02, 8.68, 4.74], [4.9, 1.04, 1.4], [2.31, 1.63, 2.44], [4.71, 3.94, 0.11], [7.34, 5.11, 10.46], [7.36, 8.04, 9.76], [0.11, 4.96, 8.3], [0.52, 2.05, 8.08], [10.53, 7.59, 6.9], [9.51, 4.37, 2.79], [3.54, 4.51, 4.99], [3.83, 9.81, 3.77], [5.38, 2.01, 8.89], [5.1, 9.66, 9.54], [4.6, 1.77, 4.76], [3.02, 6.91, 7.97], [2.96, 4.16, 8.17], [2.66, 9.58, 8.49]], "Sn": [[6.52, 6.29, 9.02], [10.52, 3.53, 4.38], [6.69, 9.31, 8.22], [9.69, 9.33, 6.24], [9.69, 5.79, 6.64], [3.51, 2.52, 1.03], [9.33, 2.13, 7.35], [9.54, 7.66, 1.46], [9.17, 4.69, 9.61], [2.95, 2.71, 4.1], [9.66, 10.01, 10.14], [5.31, 10.59, 5.04], [3.54, 8.15, 9.59], [4.03, 0.55, 8.58], [0.53, 4.9, 1.57]], "Zn": [[0.7, 0.55, 2.24], [1.34, 0.21, 7.56], [8.05, 5.42, 3.62], [4.28, 7.69, 4.06], [6.78, 9.69, 0.39], [1.89, 9.29, 4.33], [6.44, 4.2, 1.3], [6.08, 2.07, 2.88], [1.83, 5.6, 8.97], [6.99, 1.92, 9.96], [0.88, 2.14, 10.0], [9.18, 2.46, 1.59], [8.74, 0.65, 4.18], [1.83, 8.0, 6.86], [1.99, 5.95, 4.23], [4.12, 5.67, 6.7], [6.19, 7.18, 1.39], [2.04, 2.94, 7.09], [7.43, 9.01, 3.34]]}}, "density": {"method": "The volume that VASP's r²SCAN+rVV10 gave after the learned potential's quench.", "known_error": "It was 4% from the measured density (root mean square) in 45 oxide glasses and dense films.", "g_per_cm3": 6.04}, "thermal_conductivity": {"method": "Calculated by the harmonic theory of Allen and Feldman, in r²SCAN+rVV10 without spin, by our plane-wave PAW DFT code. That relaxed the cell's atoms again at its volume, to 0.003 eV/Å, and found its force constants by perturbation theory, at 500 eV and Γ. They were interpolated to 4×4×4 wavevectors, with the long-ranged forces of the Born charges. A mode's diffusivity sums its couplings to the others by the heat flux, and we gave that sum's delta function a Gaussian's standard deviation of 1 meV, which is four spacings of the lower half of the modes. The modes have Bose–Einstein statistics, and the structure is frozen at every temperature. Anharmonicity, the long free paths of sound waves, any electrons' heat and a film's interfaces are left out.", "known_error": "It usually reads low, and it failed its check on films. For about 55 bulk oxide glasses at room temperature, it gave a median 0.8 of the measured value, and 0.65 to 1.1 for eight in ten. About a quarter of those were measured as diffusivities, which we multiplied by our own heat capacities. For 19 oxide and nitride films the median was 0.8 too, but that range was 0.5 to 1.6, and it predicted the changes between one laboratory's films no better than assuming none. In–Zn and In–Ga–Zn oxides read 0.45 to 0.75, and no oxide of Hf or Zr could be checked. Other temperatures are nearly unchecked, and the cold values can be much lower still, as Si₃N₄'s was at 100 K.", "at_300_k_w_per_m_k": 0.799, "along_x_y_and_z_at_300_k_w_per_m_k": [0.782, 0.804, 0.813], "by_temperature_w_per_m_k": {"100 K": 0.435, "150 K": 0.579, "200 K": 0.68, "250 K": 0.75, "300 K": 0.799, "400 K": 0.86, "500 K": 0.892, "600 K": 0.912}}, "dielectric_response": {"method": "Perturbation theory in r²SCAN+rVV10 by our DFT code, on a shifted 2×2×2 mesh, with the ions' part from the harmonic modes at Γ. One soft mode can dominate that part in a cell.", "known_error": "These weren't themselves checked against measurements. In 356 oxide cells both constants were a median 2% above those of a method in VASP, whose static constant erred by about 25% against measured oxides. That one was 1.6 to 1.8 times too high for five of nine films with much La or Zr, and only 0.4 to 0.6 of the four highest measured constants, those of Nb₂O₅, SrTa₂O₆, LaLuO₃ and a bismuth borate.", "electronic_dielectric_constant": 4.11, "static_dielectric_constant": 13.0, "mean_born_charges_e": {"Ga": 3.03, "O": -2.06, "Sn": 3.95, "Zn": 2.2}}, "run_times": ["r²SCAN+rVV10 relaxation, perturbation theory with a field and Allen–Feldman sums in our DFT code (98 atoms): 674 s on 16 vCPUs (AMD EPYC)."]}